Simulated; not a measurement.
{"material": "amorphous SiO₂/largely crystalline HfO₂ with an oxide layer of 50% Ca and 50% Sn", "family": "dipole layers between amorphous silica and largely crystalline hafnia", "design": {"dopant": "Sn", "codopant": "Ca", "share": 50}, "added_cations_1e14_per_cm2": {"Ca": 3.63, "Sn": 3.63}, "method": "Learned potentials made this structure. NEP89 quenched the two films, and PET-MAD relaxed them, and then, with every mass set to 25 u, melted the middle of the stack at 5000 K, held it at 3200 K for 4.5 ps, cooled it to 1400 K in 9 ps and then to 100 K, and relaxed it. r²SCAN at 500 eV (PAW, Γ point, dipole correction) then relaxed it for up to 12 steps, towards 0.12 eV/Å. Atoms tagged 0 stayed where the potentials put them, and those tagged 2 moved as one body. The undoped stacks' and crystalline oxides' values were calculated beforehand in the DFT code, with the same PAW files. A threshold shift is the vacuum step of a blank, which is the same stack with a layer of HfO₂, less this stack's.", "check_against_measurements": "This method missed its check: for six elements, differences between mean shifts were 0.32 V off, where 0.25 was allowed and predicting no change gives 0.44. That supports a large change's direction, and not its size. The other quantities are unchecked. No measured shift was compared for Ca. No measured shift was compared for Sn.", "limits": "There is no silicon channel, gate metal or fixed charge, and the layer was put at the interface by hand. The potentials have no explicit long-range electrostatics. PET-MAD's energies favour large dipoles more than r²SCAN's do, so it probably exaggerates differences between layers. The slab's free faces can set its gap. The melt's height is fixed by an assumed volume for each oxide, which the added thickness mostly repeats.", "note": "This is one small glass. Its step scatters from glass to glass by 0.6 to 1.2 V, depending on the layer, so only the mean of many is a prediction. A state's shares are as the DFT code divides it among the atoms, and another division would give other shares.", "zero_of_the_shifts": "The blank only adds HfO₂ to HfO₂, which should shift nothing, yet its vacuum step lies 0.26 ± 0.05 V from that of the stack with no layer, for an unknown cause. So the zero of these shifts is unsure by about that much, and those from the blank were mostly more negative than the measured ones.", "threshold_shift_of_all_cells_V": {"mean": -0.522, "standard_error": 0.074, "cells": 123, "mean_from_the_stack_with_no_layer": -0.273}, "r2SCAN": {"vacuum_step_hafnia_less_silica_eV": -0.629, "slab_gap_eV": 3.268, "highest_filled_state_shares": {"Si": 0.0, "O": 0.95, "Hf": 0.03, "Sn": 0.01, "Ca": 0.01}, "lowest_empty_state_shares": {"Si": 0.04, "O": 0.61, "Hf": 0.05, "Sn": 0.29, "Ca": 0.02}, "threshold_shift_V": -0.911, "largest_force_left_eV_per_angstrom": 0.12, "dopants": {"Ca": {"effective_coordination_number": 5.32, "oxygen_bond_angstrom": 2.404, "share_of_its_oxygens_on_Si": 0.37, "share_of_its_oxygens_on_Hf": 0.74}, "Sn": {"effective_coordination_number": 5.01, "oxygen_bond_angstrom": 2.033, "share_of_its_oxygens_on_Si": 0.25, "share_of_its_oxygens_on_Hf": 0.7}}, "Si_O_Si_bridges": 44, "oxygens_on_one_Si": 8, "O_O_bonds": 0}, "structure_from_the_learned_potentials": {"cell_angstrom": [10.5, 10.5, 30.0], "elements": "Si O Si O O O O Si Si Si O Si Si O O O O O Si O O O Si Si O O Si O O Si Si O Si O O O O O Si O O Si O O O O O Si Si O O O O Si Si O O O O O O Si Si O O O O Si O Si O O O Hf Hf O Hf Hf O Hf Hf O O O O O O O O O Hf Hf Hf O O O O O O O Hf Hf Hf Hf O O O O Hf O O O Hf O O Hf O O O O O Hf O O O O O Hf O O O O Hf O Hf Hf Hf Hf O O O O O Hf O Sn O O O Sn O Ca O Ca Sn O Sn Ca O Ca O O O O", "tags": "11111001000011011001110101010110000100111000010100101100000111001011101122211121121121111122211112121112121211111212221211212212111211111211122111111111111111111111", "positions_angstrom": [[6.283, 6.91, 9.968], [8.997, 9.6, 12.72], [1.68, 4.267, 11.023], [3.768, 1.673, 12.626], [7.239, 0.32, 10.34], [4.228, 0.771, 6.423], [3.615, 0.023, 8.778], [0.137, 6.81, 10.526], [8.544, 1.323, 6.539], [1.654, 8.799, 7.043], [7.317, 7.693, 6.52], [6.32, 3.353, 6.575], [8.145, 6.194, 11.987], [7.093, 3.078, 10.696], [10.498, 6.438, 8.964], [6.678, 6.11, 11.33], [9.117, 7.026, 11.031], [3.289, 8.769, 6.874], [4.272, 9.977, 7.393], [6.578, 8.453, 10.223], [0.607, 0.302, 12.67], [7.793, 9.076, 15.125], [1.027, 1.058, 6.255], [5.843, 3.026, 9.632], [3.034, 5.487, 8.44], [4.624, 2.16, 10.219], [7.544, 6.204, 7.163], [0.699, 5.51, 11.298], [8.376, 9.32, 8.404], [3.806, 1.072, 11.118], [7.839, 3.186, 12.163], [3.107, 3.1, 7.549], [0.102, 6.146, 7.385], [7.594, 2.522, 5.991], [7.888, 10.376, 6.123], [8.894, 1.903, 12.282], [9.104, 5.886, 6.856], [1.35, 9.315, 8.585], [1.493, 3.362, 13.829], [9.758, 0.223, 10.386], [8.645, 4.671, 12.263], [2.081, 4.222, 8.085], [1.308, 1.248, 7.86], [0.946, 4.78, 7.077], [2.177, 1.953, 5.476], [1.44, 3.179, 12.187], [8.712, 1.345, 8.184], [6.26, 9.739, 11.118], [7.343, 9.203, 7.123], [6.665, 4.953, 6.583], [6.93, 3.335, 13.467], [1.139, 9.95, 5.996], [4.746, 10.24, 11.113], [3.997, 5.447, 9.733], [8.544, 0.18, 9.308], [5.803, 9.532, 7.515], [6.145, 2.661, 8.054], [0.892, 7.412, 6.735], [7.179, 6.339, 8.742], [8.052, 7.11, 13.367], [1.444, 3.702, 9.509], [9.638, 0.468, 12.018], [2.012, 0.276, 8.972], [4.918, 3.121, 5.738], [3.203, 4.893, 11.038], [10.025, 1.533, 5.894], [2.259, 0.82, 10.507], [7.839, 8.78, 13.53], [5.289, 4.529, 9.501], [3.613, 2.255, 6.249], [4.664, 6.904, 9.841], [6.537, 9.321, 12.696], [2.032, 9.64, 22.675], [9.038, 7.968, 23.805], [0.299, 5.532, 22.197], [7.261, 6.342, 20.185], [9.028, 2.589, 21.556], [2.088, 2.758, 17.715], [9.048, 4.542, 22.702], [2.058, 8.575, 16.894], [5.466, 7.869, 20.011], [7.289, 6.723, 23.933], [9.042, 1.453, 19.575], [7.277, 1.064, 21.383], [5.536, 1.576, 23.379], [8.442, 9.411, 18.249], [3.752, 8.924, 20.473], [7.66, 6.552, 16.405], [0.14, 9.057, 20.162], [6.958, 1.25, 17.503], [3.779, 0.241, 23.212], [7.28, 0.24, 23.224], [5.536, 7.977, 23.798], [5.446, 9.752, 18.765], [3.803, 3.607, 21.205], [10.417, 6.271, 16.355], [2.148, 9.71, 18.706], [3.791, 9.163, 24.515], [0.528, 3.826, 17.015], [9.039, 1.572, 23.395], [3.838, 0.359, 19.45], [1.403, 5.884, 15.03], [3.747, 5.607, 18.172], [3.799, 5.535, 22.195], [3.774, 6.313, 20.221], [2.038, 1.576, 23.377], [5.385, 6.965, 18.211], [2.027, 7.069, 21.998], [7.26, 5.501, 18.144], [3.813, 1.066, 21.386], [7.217, 8.97, 20.462], [2.837, 6.666, 16.233], [2.043, 2.667, 21.602], [5.549, 4.549, 22.692], [0.994, 7.387, 13.874], [0.278, 0.238, 23.222], [5.529, 7.068, 21.993], [3.788, 6.721, 23.936], [7.072, 3.898, 16.736], [0.284, 9.158, 24.524], [3.814, 1.453, 17.726], [7.237, 0.304, 19.336], [7.278, 9.161, 24.524], [0.234, 8.978, 16.397], [2.048, 4.546, 22.694], [0.289, 6.717, 23.942], [7.318, 3.611, 21.16], [7.304, 5.533, 22.195], [0.271, 3.589, 21.152], [5.501, 4.463, 18.738], [1.868, 2.027, 14.709], [5.537, 9.641, 22.663], [5.486, 2.759, 17.629], [0.306, 6.318, 20.294], [0.195, 5.406, 18.29], [8.898, 7.914, 20.112], [5.561, 2.646, 21.582], [2.035, 7.972, 23.804], [3.044, 9.51, 13.237], [2.103, 4.487, 18.846], [0.34, 1.048, 21.389], [9.041, 7.065, 21.997], [9.032, 9.636, 22.678], [1.97, 7.957, 20.173], [0.194, 4.217, 14.342], [3.28, 0.603, 14.388], [4.922, 1.428, 15.178], [3.331, 9.745, 15.956], [2.077, 1.807, 19.644], [1.29, 8.924, 12.703], [0.544, 1.301, 17.611], [5.718, 10.133, 16.366], [8.953, 4.442, 18.633], [9.069, 2.481, 17.432], [0.394, 0.451, 19.382], [9.156, 6.952, 18.411], [8.963, 8.099, 16.686], [8.4, 4.893, 14.956], [5.564, 1.81, 19.604], [4.778, 3.322, 13.989], [1.961, 7.091, 18.406], [1.012, 8.094, 10.949], [3.783, 3.896, 16.939], [2.679, 4.472, 14.141]]}, "structure_after_r2SCAN": {"cell_angstrom": [10.5, 10.5, 30.0], "elements": "Si O Si O O O O Si Si Si O Si Si O O O O O Si O O O Si Si O O Si O O Si Si O Si O O O O O Si O O Si O O O O O Si Si O O O O Si Si O O O O O O Si Si O O O O Si O Si O O O Hf Hf O Hf Hf O Hf Hf O O O O O O O O O Hf Hf Hf O O O O O O O Hf Hf Hf Hf O O O O Hf O O O Hf O O Hf O O O O O Hf O O O O O Hf O O O O Hf O Hf Hf Hf Hf O O O O O Hf O Sn O O O Sn O Ca O Ca Sn O Sn Ca O Ca O O O O", "tags": "11111001000011011001110101010110000100111000010100101100000111001011101122211121121121111122211112121112121211111212221211212212111211111211122111111111111111111111", "positions_angstrom": [[6.244, 6.932, 9.932], [8.906, 9.642, 12.68], [1.647, 4.247, 10.988], [3.719, 1.748, 12.636], [7.232, 0.329, 10.315], [4.228, 0.771, 6.423], [3.615, 0.023, 8.778], [0.136, 6.808, 10.517], [8.544, 1.323, 6.539], [1.654, 8.799, 7.043], [7.317, 7.693, 6.52], [6.32, 3.353, 6.575], [8.12, 6.201, 11.939], [7.07, 3.059, 10.628], [10.498, 6.438, 8.964], [6.646, 6.169, 11.305], [9.112, 7.028, 11.0], [3.289, 8.769, 6.874], [4.272, 9.977, 7.393], [6.504, 8.491, 10.102], [0.526, 0.353, 12.689], [7.569, 9.04, 14.998], [1.027, 1.058, 6.255], [5.798, 3.037, 9.612], [3.034, 5.487, 8.44], [4.548, 2.218, 10.201], [7.544, 6.204, 7.163], [0.693, 5.51, 11.305], [8.376, 9.32, 8.404], [3.768, 1.126, 11.134], [7.76, 3.192, 12.104], [3.107, 3.1, 7.549], [0.102, 6.146, 7.385], [7.594, 2.522, 5.991], [7.888, 10.376, 6.123], [8.818, 1.923, 12.273], [9.104, 5.886, 6.856], [1.35, 9.315, 8.585], [1.383, 3.326, 13.682], [9.749, 0.237, 10.39], [8.575, 4.666, 12.187], [2.081, 4.222, 8.085], [1.308, 1.248, 7.86], [0.946, 4.78, 7.077], [2.177, 1.953, 5.476], [1.354, 3.079, 12.056], [8.712, 1.345, 8.184], [6.212, 9.756, 11.034], [7.343, 9.203, 7.123], [6.665, 4.953, 6.583], [6.818, 3.347, 13.373], [1.139, 9.95, 5.996], [4.735, 10.325, 11.079], [3.98, 5.446, 9.739], [8.544, 0.18, 9.308], [5.803, 9.532, 7.515], [6.145, 2.661, 8.054], [0.892, 7.412, 6.735], [7.179, 6.339, 8.742], [8.044, 7.122, 13.302], [1.405, 3.703, 9.475], [9.568, 0.501, 12.014], [2.012, 0.276, 8.972], [4.918, 3.121, 5.738], [3.173, 4.862, 11.017], [10.025, 1.533, 5.894], [2.234, 0.82, 10.505], [7.751, 8.766, 13.418], [5.284, 4.554, 9.487], [3.613, 2.255, 6.249], [4.622, 6.91, 9.848], [6.451, 9.261, 12.583], [1.573, 9.436, 22.328], [8.579, 7.764, 23.458], [-0.16, 5.328, 21.85], [6.817, 6.166, 19.818], [8.572, 2.407, 21.234], [1.595, 2.569, 17.278], [8.589, 4.338, 22.356], [1.713, 8.459, 16.614], [5.005, 7.681, 19.68], [6.83, 6.519, 23.586], [8.596, 1.272, 19.27], [6.812, 0.896, 21.055], [5.078, 1.372, 23.033], [7.987, 9.207, 17.983], [3.297, 8.739, 20.129], [7.286, 6.42, 16.126], [-0.309, 8.879, 19.851], [6.57, 1.056, 17.238], [3.32, 0.037, 22.865], [6.822, 0.036, 22.877], [5.077, 7.773, 23.452], [5.007, 9.569, 18.438], [3.342, 3.418, 20.852], [10.084, 6.111, 15.988], [1.7, 9.548, 18.397], [3.332, 8.959, 24.168], [-0.052, 3.599, 16.703], [8.58, 1.368, 23.049], [3.385, 0.191, 19.117], [1.16, 5.876, 14.707], [3.32, 5.404, 17.816], [3.34, 5.331, 21.849], [3.332, 6.115, 19.869], [1.579, 1.372, 23.031], [4.956, 6.788, 17.864], [1.568, 6.865, 21.652], [6.744, 5.315, 17.799], [3.336, 0.882, 21.044], [6.749, 8.789, 20.171], [2.55, 6.552, 15.97], [1.584, 2.468, 21.26], [5.09, 4.345, 22.346], [0.876, 7.529, 13.732], [-0.181, 0.034, 22.876], [5.07, 6.864, 21.646], [3.33, 6.517, 23.589], [6.562, 3.739, 16.35], [-0.175, 8.954, 24.177], [3.307, 1.291, 17.408], [6.783, 0.126, 19.068], [6.819, 8.957, 24.177], [-0.106, 8.82, 16.136], [1.589, 4.342, 22.347], [-0.17, 6.513, 23.595], [6.858, 3.426, 20.81], [6.845, 5.329, 21.848], [-0.192, 3.4, 20.801], [5.031, 4.253, 18.373], [1.716, 2.058, 14.698], [5.079, 9.437, 22.316], [5.03, 2.503, 17.245], [-0.108, 6.095, 19.959], [-0.244, 5.222, 17.957], [8.434, 7.746, 19.793], [5.098, 2.457, 21.246], [1.576, 7.768, 23.457], [3.037, 9.642, 13.032], [1.652, 4.304, 18.408], [-0.11, 0.859, 21.052], [8.583, 6.861, 21.65], [8.573, 9.432, 22.331], [1.506, 7.764, 19.842], [0.061, 4.163, 14.098], [3.151, 0.645, 14.341], [4.766, 1.448, 15.2], [3.066, 9.63, 15.722], [1.592, 1.644, 19.284], [1.287, 9.022, 12.559], [0.076, 1.078, 17.256], [5.521, 9.833, 16.155], [8.456, 4.31, 18.25], [8.585, 2.28, 17.154], [-0.05, 0.279, 19.049], [8.848, 6.819, 18.102], [8.635, 7.938, 16.44], [8.297, 4.753, 14.878], [5.098, 1.601, 19.268], [4.704, 3.462, 14.093], [1.503, 6.936, 18.063], [1.025, 8.097, 10.867], [3.364, 3.734, 16.535], [2.527, 4.483, 13.908]]}, "run_times": ["melt and quench of 2 cells with the learned potential PET-MAD, 64 runs (164 atoms): 2,916 to 5,098 s each on 4 vCPUs (AMD EPYC, Intel Xeon).", "r²SCAN relaxation, 128 runs (164 atoms): 119 to 1,020 s each on 16 vCPUs (AMD EPYC, Intel Xeon).", "HSE06 single point, 2 runs (164 atoms): 821 to 843 s each on 16 vCPUs (Intel Xeon)."]}